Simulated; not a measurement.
{"formula": "Ti4Co3Ni", "space_group": "R-3m", "property": "plasma frequency and Fermi velocity", "method": {"name": "r²SCAN", "program": "The DFT code and BoltzTraP2 26.3.1", "known_error": "In our tests on 28 metals, its plasma frequencies missed the measured ones by 13% in the median and were mostly too high, most of all in the magnets Fe and FeSn, at 1.7 and 2.6 times the measured."}, "notes": ["The sums over the Fermi surface are at 300 K, without spin–orbit coupling. The plasma frequency is Drude's, unscreened. All electrons are taken to have one mean free path λ, which isn't calculated. Correlations that make electrons heavier are left out.", "These are the figures of the magnetic order that is given, and can change much with that order.", "The remaining notes are on the crystal's structure and ground state.", "r²SCAN puts the magnetic metals Cr, Fe and Co too low in energy beside many of their compounds, so one that has been made can seem unstable, most of all where that element is among its competing phases.", "r²SCAN can give a metal moments that are too large, or that the real one lacks, and can choose the wrong order."], "caution": "Some of these results are doubtful; see the notes after them.", "values": {"plasma_frequency_eV": 3.29, "rms_fermi_velocity_1e5_m_per_s": 2.97, "resistivity_times_mean_free_path_1e-16_ohm_m2": 14.7, "lowest_plasma_frequency_eV": 3.25, "highest_plasma_frequency_eV": 3.37, "resistivity_times_mean_free_path_along_best_axis_1e-16_ohm_m2": 14.7, "resistivity_times_mean_free_path_along_worst_axis_1e-16_ohm_m2": 14.8, "spin_polarisation_of_current_percent": 59}, "structure": {"cell": {"a": 4.233, "c": 20.719}, "sites": [["Ti", "6c", 0, 0, 0.1247], ["Ti", "6c", 0, 0, 0.375], ["Co", "3a", 0, 0, 0], ["Co", "6c", 0, 0, 0.2494], ["Ni", "3b", 0, 0, 0.5]], "relaxed_in": "r²SCAN", "starting_structure": "a calculated one from the Alexandria database"}, "ground_state": {"method": "r²SCAN", "program": "dft", "energy_above_hull_meV_per_atom": 25, "magnetic_order": "ferrimagnetic"}, "notes_on_the_results": {"notes": ["The plasma frequency is 3.25 eV in the ab plane and 3.37 along c, with a root mean square of 3.29.", "The resistivity times λ is 14.7 × 10⁻¹⁶ Ω m² in the ab plane and 14.8 along c, with a harmonic mean of 14.7.", "The mean plasma frequency is 2.93 eV for the majority spin and 1.49 eV for the minority spin, which add in squares. In these sums the two spins have 0.47 and 0.16 states per eV and atom, with root-mean-square velocities of 3.06 and 2.69 × 10⁵ m/s. With one relaxation time, the current's spin polarisation is 59%, in favour of the majority spin.", "A check of the slopes at some points suggests that the interpolation makes the plasma frequency about 5% too low."]}, "run_times": {"this_property": ["r²SCAN single point with band energies, 38 runs (8 atoms, 864 k-points, spin-polarised): from 12 s (bands at 98 k-points) to 27 s (bands at 627 k-points) on 16 vCPUs (AMD EPYC), summing to 14 min.", "BoltzTraP2, band interpolation and Boltzmann transport, 4 runs (8 atoms, 12 bands): from 6 s (98 irreducible k-points) to 16 s (1,513 irreducible k-points) on 4 vCPUs (AMD EPYC), summing to 35 s.", "BoltzTraP2, band interpolation and Boltzmann transport, 2 runs (8 atoms, 12 bands): 82 s (4,336 irreducible k-points) and 13 min (12,546 irreducible k-points) on 32 vCPUs.", "Together these used 11 vCPU-hours."]}}